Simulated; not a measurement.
{"formula": "BaCo3(CO3)4", "space_group": "R3", "property": "relaxed structure and formation energy", "method": {"name": "r²SCAN+U (U = 2.3 eV on Co)", "program": "dft", "known_error": "On oxides and halides with a U in our tests, it missed measured formation enthalpies by 0.03 eV per atom and volumes by 1% on average. Its competing phases and elements may have used any of our builds. Put on one zero, their energies agreed within 0.13 meV per atom in nine of ten, but about one magnetic run in fifty ended in another state."}, "notes": ["A learned potential took the relaxation's first steps, and DFT finished it. No distortion of lower symmetry was looked for, except any that an order of spins or orbitals brings, so the crystal may be unstable against one.", "The hull is built from a list of measured and predicted phases of these elements, in the same method. Most of those were relaxed by a learned potential and then loosely by DFT, which in a few left the potential's cell as it was.", "The energies of the metals with a U, and of O₂, F₂ and Cl₂, each have a shift that is fitted to measured formation enthalpies.", "A label such as C1 counts that element's sites, in the structure's order.", "The formation energy is relative to bcc Ba, Co's fitted energy, graphite and O₂'s fitted energy.", "Our list of phases has no other structure of this formula, so none was compared.", "Its gap is called direct or indirect in the zone of the magnetic cell, which is twice as large as the crystal's primitive cell and folds its bands.", "In our tests on oxides, the gap in r²SCAN with a U missed measured ones by 0.5 eV on average, and was about as often too wide as too narrow.", "r²SCAN+U can choose the wrong magnetic order, or give one to a crystal that really has none.", "With a U, an order of the d orbitals can distort a crystal far more than it really does."], "caution": "Some of these results are doubtful; see the notes after them.", "values": {"formation_energy_eV_per_atom": -1.719, "energy_above_hull_meV_per_atom": 58, "band_gap_eV": 3.37, "gap_is_direct": true, "least_direct_gap_eV": 3.37, "density_g_per_cm3": 4.17, "volume_Å3_per_atom": 11.02, "magnetic_order": "antiferromagnetic", "kind_of_order_is_decided_in_this_method": true, "net_moment_μB_per_formula_unit": 0.0, "dimensions_of_bonding": 3, "is_polar": true, "nearest_neighbours_Å": {"C–O": 1.27, "Co–O": 2.04, "Ba–O": 2.59}, "neighbours": {"Ba": "9 O (3 at 2.59, 3 at 2.61 and 3 at 3.12 Å) [3 more O at 3.32 Å]", "Co": "6 O at 2.04 to 2.18 Å [CoO₆ octahedron, angles 78 to 98°]", "C1 and C2": "3 O at 1.27 to 1.31 Å", "O1": "1 C at 1.29 Å and 2 Co at 2.16 and 2.17 Å", "O2": "1 C at 1.31 Å, 2 Co at 2.15 and 2.18 Å and 1 Ba at 3.12 Å", "O3 and O4": "1 C at 1.27 Å, 1 Co at 2.04 Å (C–O–Co 137 to 145°) and 1 Ba at 2.59 to 2.61 Å"}, "shortest_distances_of_other_pairs_Å": {"Ba–C": 3.13, "Co–Co": 3.37, "Ba–Co": 3.86}, "lowest_mixture_of_other_formulas": [{"formula": "CoCO3", "space_group": "R-3c", "share_of_atoms": 0.75, "formation_energy_eV_per_atom": -1.523, "structure_is_from": "the Materials Project"}, {"formula": "BaCO3", "space_group": "Pnma", "share_of_atoms": 0.25, "formation_energy_eV_per_atom": -2.539, "structure_is_from": "the Materials Project"}], "energy_above_that_mixture_meV_per_atom": 58}, "structure": {"cell": {"a": 9.68, "c": 8.149}, "sites": [["Ba", "3a", 0, 0, 0], ["Co", "9b", 0.0035, 0.5499, 0.0157], ["C", "3a", 0, 0, 0.5201], ["C", "9b", 0.1193, 0.3385, 0.8503], ["O", "9b", 0.0005, 0.8667, 0.5204], ["O", "9b", 0.0043, 0.5874, 0.5195], ["O", "9b", 0.0094, 0.2044, 0.2144], ["O", "9b", 0.1206, 0.4421, 0.4848]], "relaxed_in": "r²SCAN+U (U = 2.3 eV on Co)", "before_relaxation": {"source": "a calculated one from the Alexandria database", "space_group": "R32", "cell": {"a": 9.766, "c": 8.312}, "sites": [["Ba", "3a", 0, 0, 0], ["Co", "9d", 0.5452, 0, 0], ["C", "3b", 0, 0, 0.5], ["C", "9e", 0.4515, 0, 0.5], ["O", "9e", 0.5868, 0, 0.5], ["O", "9e", 0.8664, 0, 0.5], ["O", "18f", 0.0094, 0.213, 0.1992]]}}, "notes_on_the_results": {"notes": ["The crystal's relaxation began in space group R32 with 20 atoms in the primitive cell, and didn't keep that symmetry.", "Through its 9 O, Ba shares edges with 3 Co and 3 C, and corners with 6 Co and 3 C. Through its 6 O, Co shares edges with 1 Ba and 2 Co, and corners with 2 Ba and 6 C. Through its 3 O, C1 shares corners with 6 Co. Through its 3 O, C2 shares an edge with 1 Ba, and corners with 1 Ba and 4 Co.", "Occupations of the d shells' natural orbitals, out of 1 for each spin, with U = 2.3 eV on Co: Co, majority 1.00 × 3, 0.99 × 2 and minority 1.00, 0.99, 0.10, 0.09, 0.03.", "The electrons with a U may settle in several states, and this is the lowest that a search found in this cell. The orbitals with a U have less symmetry than the starting structure, and the atoms were free to follow."]}, "run_times": {"relaxation_and_ground_state": ["The learned potential PET-OMat, first guess at the structure, which DFT may not use (20 atoms): 8 s on 4 vCPUs (AMD EPYC).", "r²SCAN+U single point, 8 runs (20 atoms): from 14 s (54 k-points, light settings) to 41 s (54 k-points, spin-polarised) on 4 vCPUs (AMD EPYC), summing to 3.7 min.", "r²SCAN+U single point, 13 runs (spin-polarised): from 12 s (40 atoms, 12 k-points, light settings) to 1.7 min (40 atoms, 88 k-points) on 16 vCPUs (AMD EPYC), summing to 7.0 min.", "r²SCAN+U search for the lowest filling of the orbitals, 2 runs (20 atoms, 3×3×3 k-mesh, spin-polarised, light settings): 7.8 to 8.1 min each on 4 vCPUs (AMD EPYC).", "r²SCAN+U search for the lowest filling of the orbitals (40 atoms, 8 k-points, spin-polarised, light settings): 25 s on 16 vCPUs (AMD EPYC).", "r²SCAN+U relaxation, 2 runs (20 atoms, 54 k-points, spin-polarised): 10 s (2 steps) and 27 s (10 steps) on 16 vCPUs (AMD EPYC).", "r²SCAN+U single point with band energies, 2 runs (40 atoms, 88 k-points, spin-polarised): 1.9 min (bands at 52 k-points) and 2.8 min (bands at 117 k-points) on 16 vCPUs (AMD EPYC).", "Together these used 4.7 vCPU-hours."]}}